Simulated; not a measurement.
{"formula": "Ce2AgO2S2", "space_group": "P-3m1", "property": "electric field gradients and quadrupole couplings", "method": {"name": "r²SCAN", "program": "dft", "known_error": "In our tests on 74 crystals, none a known magnet or with a U, 83 quadrupole couplings lay typically 10% from the measured ones, but small ones can be far off, and in four salts with nearly degenerate d orbitals Fe's Mössbauer splittings were mostly 1.6 to 3 times too large."}, "notes": ["The gradients are for atoms at rest. Vzz is the tensor's principal value of largest size. A coupling is the size of eQVzz/h, for the isotope's tabulated quadrupole moment Q (Stone, IAEA, INDC(NDS)-0833, 2021).", "Spin–orbit coupling is left out, which can move the gradients at and beside Ce. In our tests it moved some heavy elements' by next to nothing, and Bi's in Bi₂Se₃ by over half.", "The gradients are those of the magnetic state, whose order, uneven filling of the orbitals or slight distortion can give a site a gradient or an asymmetry that the structure's symmetry forbids. Where it makes a site's atoms differ, the largest is given. An NQR line leaves out the hyperfine field of that order, which would split it.", "The remaining notes are on the crystal's structure and ground state.", "r²SCAN leaves the 4f electron of trivalent Ce at the Fermi level, which can make an insulator a metal. A partly filled 4f shell has several states in r²SCAN, and a calculation can end in one that is up to 0.1 eV per atom above the lowest.", "r²SCAN can give a metal moments that are too large, or that the real one lacks, and can choose the wrong order."], "caution": "Some of these results are doubtful; see the notes after them.", "structure": {"cell": {"a": 3.987, "c": 10.946}, "sites": [["Ag", "1a", 0, 0, 0], ["Ce", "2d", "1/3", "2/3", 0.362], ["O", "2d", "1/3", "2/3", 0.5742], ["S", "2c", 0, 0, 0.2135]], "relaxed_in": "r²SCAN", "starting_structure": "a calculated one from the Alexandria database"}, "values": {"sites": {"Ag": {"Vzz_1e21_V_per_m2": -20.1, "asymmetry": 0.0}, "Ce": {"Vzz_1e21_V_per_m2": null}, "O": {"Vzz_1e21_V_per_m2": -1.27, "asymmetry": 0.0, "Vzz_axis": "along c (towards a neighbouring Ce)", "isotope": "17O", "quadrupole_coupling_size_MHz": 0.787, "highest_NQR_line_MHz": 0.236}, "S": {"Vzz_1e21_V_per_m2": 5.94, "asymmetry": 0.0, "isotope": "33S", "quadrupole_coupling_size_MHz": 9.96, "highest_NQR_line_MHz": 4.98}}}, "ground_state": {"method": "r²SCAN", "program": "dft", "energy_above_hull_meV_per_atom": 78, "magnetic_order": "ferromagnetic", "kind_of_order_is_decided_in_this_method": false}, "notes_on_the_results": {"notes": ["In 10²¹ V/m², Vzz comes out as −1.43 (asymmetry 0.00) at Ce. That isn't given as a value, since the f shell may be partly filled, and this calculation can't be relied on for which of its orbitals are filled.", "By Löwdin's projections, O's p orbital along the axis of Vzz holds 1.63 electrons, and the two across it 1.62 each on average. These counts move charge from anions to cations, so they compare only between sites with like neighbours, and to about 0.03 electron. In our tests an imbalance of under 0.2 electron followed the gradient poorly.", "At Ag and S, a coarser mesh of k-points may change the gradient by up to a quarter, or by 0.04 × 10²¹ V/m² where it is small.", "The remaining notes are on the crystal's structure and ground state.", "The magnetic order is undecided, since the lowest states are too close to rank with confidence."]}, "run_times": {"this_property": ["r²SCAN single point with electric field gradients, 2 runs (7 atoms, spin-polarised): 51 s (1,458 k-points) and 88 s (3,087 k-points) on 16 vCPUs (Intel Xeon).", "r²SCAN single point (7 atoms, 1,152 k-points, spin-polarised): 62 s on 16 vCPUs (Intel Xeon).", "Together these used 54 vCPU-minutes."]}}